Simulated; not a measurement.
{"material": "amorphous Al₃₅Ti₃₅Ta₃₀ oxide", "family": "amorphous high-κ oxides", "design": {"base": "Ti", "second": "Al", "second_percent": 35, "third": "Ta", "third_percent": 30, "fourth": null, "fourth_percent": 0, "nitrogen": 0}, "nominal_atomic_percent": {"Al": 11.76, "O": 66.39, "Ta": 10.08, "Ti": 11.76}, "method": "One cell of this glass, which learned potentials quenched from the melt and DFT then relaxed. One cell's values scatter about the glass's. Springs kept the hot anions from pairing. So fast a quench leaves more disorder than a real glass has, and the composition may really crystallise or unmix. VASP then calculated the cells in r²SCAN+rVV10 at one k-point, without spin. A cell counts as relaxed if no force is over 0.15 eV/Å. A learned potential proposes how the ions follow a strain or a field, and directions in which it slides are pinned. That can leave one cell's modulus a fifth too high. The moduli are Voigt's averages, an upper bound. Neighbours are counted within 1.32 times the cation's usual distance to its three nearest anions, and their means are over the cations. The mean bond length averages each kind of bond's median. The formation energy is from the elements' crystals and molecules, whose runs had their own cutoff and k-meshes, with no correction. The electrons' responses are plain r²SCAN's. The spectrum is of independent electrons on a finer mesh, with the empty bands raised by HSE06's shift. Tauc's line is fitted where α is 30,000 to 200,000 per cm, and no gap is given where it ends well below the cells' lowest transitions. The index is at 633 nm, from ε∞ in a finite field, with that spectrum's dispersion.", "check_against_measurements": {"summary": "Against measurements on dense films and bulk glasses of oxides and oxynitrides, this method's mean error, and its root-mean-square error in a change, were: density 1% low and 5% (45 cases); Young's modulus 18% low and 21% (29 cases); index 1% high and 3% (34 cases); dielectric constant κ 3% low and 37% (76 cases); Tauc gap 13% low and 23% (31 cases, and 1 with no value). Over amorphous materials of all sorts, they were 1% high and 2% for 50 bond lengths, and 1% high and 13% for 53 coordination numbers. No formation energy or thermal conductivity was compared.", "properties": {"density": {"bar": "met", "least_change_taken_as_resolved": "12%"}, "Young's modulus": {"bar": "missed, with an error in a change of 21% (23% among films), against a bar of 11% and 64% for predicting no change", "least_change_taken_as_resolved": "26%"}, "refractive index": {"bar": "missed, with an error in a change of 4.1% among films, against a bar of 3.5% and 19% for predicting no change", "least_change_taken_as_resolved": "7%"}, "dielectric constant κ": {"bar": "missed, with an error in a change of 37% (45% among films), against a bar of 15% and 90% for predicting no change", "least_change_taken_as_resolved": "57%"}, "Tauc gap": {"bar": "missed, with an error in a change of 23%, against a bar of 9% and 39% for predicting no change", "least_change_taken_as_resolved": "26%"}, "mean bond length": {"bar": "missed, with an error in a change of 2.7% among films, against a bar of 2% and 22% for predicting no change", "least_change_taken_as_resolved": "4%"}, "mean coordination number": {"bar": "missed, with an error in a change of 13% (15% among films), against a bar of 10% and 69% for predicting no change", "least_change_taken_as_resolved": "17%"}}}, "atoms_in_the_cell": {"Al": 12, "O": 67, "Ta": 10, "Ti": 12}, "density_g_per_cm3": 4.941, "youngs_modulus_gpa": 98.803, "mean_coordination": 5.059, "mean_bond_length_angstrom": 1.899, "formation_energy_ev_per_atom": -3.154, "static_dielectric_constant": 12.651, "refractive_index": 2.001, "tauc_gap_ev": 4.489, "bulk_modulus_gpa": 90.061, "shear_modulus_gpa": 37.506, "electronic_dielectric_constant": 3.847, "hse06_gap_between_levels_at_gamma_ev": 4.286, "failures": [], "structure_from_the_learned_potential": {"cubic_cell_side_angstrom": 10.836, "positions_angstrom": {"Al": [[1.294, 3.958, 1.604], [10.542, 5.846, 4.942], [2.142, 10.211, 7.931], [7.139, 2.86, 6.404], [0.032, 9.031, 5.709], [7.739, 1.91, 9.315], [3.96, 3.556, 6.923], [9.931, 5.012, 9.138], [6.279, 8.378, 0.513], [9.617, 2.697, 4.807], [6.504, 4.67, 8.76], [5.621, 5.144, 4.623]], "O": [[8.638, 3.049, 3.198], [1.319, 5.137, 4.796], [4.738, 0.567, 4.208], [4.325, 3.604, 0.37], [9.587, 0.272, 1.943], [7.441, 0.532, 3.779], [8.419, 2.344, 0.027], [0.339, 2.667, 5.979], [9.589, 6.331, 3.51], [7.692, 8.788, 7.88], [9.913, 5.988, 10.632], [3.35, 0.998, 10.236], [0.062, 9.498, 4.039], [5.213, 9.02, 3.239], [6.304, 5.91, 7.477], [8.601, 0.679, 8.455], [10.369, 3.283, 8.883], [8.232, 5.371, 9.009], [6.143, 1.718, 1.76], [5.582, 7.07, 1.557], [7.761, 9.06, 4.643], [4.185, 6.107, 10.497], [3.065, 2.216, 5.912], [8.394, 5.274, 1.657], [10.709, 7.295, 5.905], [1.174, 0.861, 8.193], [4.394, 7.837, 8.319], [6.065, 4.662, 2.866], [6.958, 9.855, 1.37], [9.596, 10.086, 6.392], [10.773, 2.862, 1.338], [3.573, 5.685, 2.177], [2.144, 6.453, 9.195], [0.055, 5.608, 7.815], [9.179, 9.754, 10.297], [2.907, 8.336, 1.176], [1.861, 4.037, 10.757], [10.551, 8.369, 8.505], [2.143, 3.187, 2.977], [0.732, 5.585, 1.919], [2.373, 3.733, 7.969], [9.447, 4.462, 5.066], [6.407, 0.113, 6.346], [2.373, 9.364, 9.506], [1.38, 9.191, 6.778], [7.109, 6.344, 4.464], [4.756, 9.124, 10.64], [4.128, 4.702, 5.578], [4.262, 0.25, 1.565], [10.486, 8.397, 1.611], [2.456, 7.638, 3.847], [4.659, 4.201, 8.514], [6.875, 3.991, 5.117], [3.674, 10.638, 7.226], [2.079, 0.573, 3.889], [5.695, 8.277, 6.178], [4.687, 6.659, 4.275], [8.111, 7.699, 1.022], [5.386, 2.456, 6.653], [2.512, 6.839, 6.694], [8.458, 1.829, 5.808], [1.459, 10.648, 1.314], [6.062, 1.517, 9.786], [7.357, 3.196, 8.126], [6.458, 4.878, 10.627], [6.716, 7.454, 9.855], [10.75, 1.692, 3.826]], "Ta": [[3.101, 4.805, 9.656], [8.11, 4.941, 3.518], [9.152, 9.711, 8.367], [5.976, 0.05, 2.731], [4.879, 1.809, 0.297], [3.035, 10.176, 0.381], [0.829, 2.616, 7.775], [4.643, 0.792, 6.03], [2.836, 6.217, 5.045], [0.489, 0.03, 2.934]], "Ti": [[6.247, 8.029, 4.542], [9.208, 2.166, 1.586], [5.161, 5.241, 1.349], [9.0, 9.344, 1.144], [10.139, 6.545, 1.637], [6.176, 7.605, 7.864], [3.561, 7.766, 9.805], [7.876, 6.115, 10.696], [7.953, 10.701, 5.452], [1.779, 2.261, 4.431], [0.864, 7.182, 7.694], [3.806, 7.503, 2.557]]}}, "structure_relaxed_by_dft": {"cubic_cell_side_angstrom": 10.83, "positions_angstrom": {"Al": [[1.302, 3.917, 1.606], [10.521, 5.846, 4.954], [2.144, 10.218, 7.93], [7.132, 2.843, 6.401], [0.024, 9.033, 5.712], [7.786, 1.938, 9.317], [3.954, 3.549, 6.924], [9.925, 5.022, 9.11], [6.276, 8.372, 0.506], [9.625, 2.701, 4.817], [6.504, 4.69, 8.746], [5.616, 5.136, 4.623]], "O": [[8.659, 3.056, 3.208], [1.303, 5.149, 4.769], [4.754, 0.606, 4.195], [4.331, 3.614, 0.365], [9.608, 0.26, 1.929], [7.485, 0.545, 3.741], [8.427, 2.382, 0.049], [0.34, 2.692, 5.971], [9.574, 6.329, 3.514], [7.607, 8.878, 7.896], [9.915, 5.994, 10.608], [3.39, 1.005, 10.209], [0.05, 9.495, 4.047], [5.173, 9.022, 3.232], [6.259, 5.945, 7.481], [8.687, 0.716, 8.481], [10.344, 3.288, 8.884], [8.226, 5.381, 8.988], [6.163, 1.726, 1.766], [5.583, 7.069, 1.559], [7.72, 9.048, 4.62], [4.177, 6.095, 10.49], [3.056, 2.207, 5.935], [8.41, 5.26, 1.642], [10.691, 7.3, 5.899], [1.184, 0.875, 8.179], [4.364, 7.86, 8.382], [6.069, 4.666, 2.861], [6.954, 9.833, 1.376], [9.566, 10.062, 6.384], [10.8, 2.793, 1.367], [3.566, 5.683, 2.166], [2.129, 6.432, 9.195], [0.06, 5.579, 7.77], [9.143, 9.707, 10.299], [2.912, 8.269, 1.094], [1.869, 3.995, 10.754], [10.496, 8.325, 8.486], [2.165, 3.168, 2.979], [0.716, 5.538, 1.911], [2.376, 3.746, 7.958], [9.43, 4.466, 5.08], [6.422, 0.138, 6.325], [2.351, 9.376, 9.5], [1.357, 9.189, 6.799], [7.096, 6.342, 4.481], [4.757, 9.142, 10.652], [4.116, 4.701, 5.575], [4.285, 0.272, 1.561], [10.476, 8.375, 1.617], [2.458, 7.646, 3.832], [4.673, 4.191, 8.512], [6.866, 3.981, 5.113], [3.68, 10.612, 7.224], [2.092, 0.562, 3.913], [5.642, 8.3, 6.174], [4.678, 6.646, 4.253], [8.104, 7.677, 1.037], [5.379, 2.455, 6.651], [2.507, 6.849, 6.683], [8.458, 1.83, 5.809], [1.516, 10.611, 1.344], [6.12, 1.506, 9.787], [7.354, 3.202, 8.121], [6.458, 4.9, 10.609], [6.721, 7.458, 9.845], [10.754, 1.68, 3.84]], "Ta": [[3.113, 4.769, 9.653], [8.101, 4.94, 3.517], [9.129, 9.716, 8.363], [5.975, 0.047, 2.739], [4.919, 1.818, 0.289], [3.077, 10.185, 0.354], [0.822, 2.633, 7.772], [4.633, 0.788, 6.026], [2.828, 6.211, 5.035], [0.5, 0.021, 2.932]], "Ti": [[6.212, 8.022, 4.546], [9.207, 2.15, 1.605], [5.156, 5.245, 1.343], [8.989, 9.323, 1.158], [10.132, 6.526, 1.639], [6.12, 7.642, 7.879], [3.479, 7.732, 9.855], [7.89, 6.118, 10.689], [7.952, 10.699, 5.418], [1.787, 2.247, 4.437], [0.856, 7.174, 7.688], [3.798, 7.511, 2.538]]}}, "run_times": ["melt and quench on the learned potential PET-MAD-S 1.6 (with VASP's single points, to correct its pressure), 6 runs (99 to 101 atoms): 7,294 to 8,569 s each on 4 vCPUs (AMD EPYC).", "r²SCAN+rVV10 relaxation in VASP, 6 runs (99 to 101 atoms): 817 to 2,281 s each on 16 vCPUs (AMD EPYC, Intel Xeon).", "r²SCAN response to a field in VASP, 4 runs (101 atoms): 1,600 to 1,848 s each on 16 vCPUs (AMD EPYC).", "r²SCAN+rVV10 force constants in VASP, 4 runs (101 atoms): 624 to 865 s each on 16 vCPUs (AMD EPYC, Intel Xeon).", "r²SCAN+rVV10 elastic constants in VASP, 6 runs (99 to 101 atoms): 756 to 1,245 s each on 16 vCPUs (AMD EPYC, Intel Xeon).", "HSE06 levels in VASP, 4 runs (101 atoms): 162 to 254 s each on 16 vCPUs (AMD EPYC).", "r²SCAN optical spectrum in VASP, 4 runs (101 atoms): 513 to 1,344 s each on 16 vCPUs (AMD EPYC, Intel Xeon)."]}